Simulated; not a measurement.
{"formula": "LaNi2In2", "space_group": "C2/m", "property": "orbital make-up of the electronic states", "method": {"name": "r²SCAN, with Löwdin's projections of the states", "program": "our DFT code", "known_error": "In our tests on 61 crystals, our DFT code and VASP agreed within 0.05 eV on a centre and 1 point on a share nine times in ten, but another choice of orbitals often changes a share by 10 to 60% of itself, and typically moves a centre by 0.1 eV, or by 0.3 for an early metal's d and 0.7 for a metal's p."}, "notes": ["Our DFT code projects the states on free atoms' orbitals, made orthogonal by Löwdin's method, and our own script averages over energy, so counts and shares are approximate.", "A shell's centre is the mean energy of the middle 80% of its filled states, over all its element's atoms, and its marks are the means around their 10% and 90% points. Its count includes its share of the bonds, so a formally empty shell has one too.", "Energies are from the Fermi level, and states are counted down to −12 eV, or −17 for La 5d, In 5s and In 5p. A shell may have gaps between its marks, so its centre is a mean and needn't be a level. Weight in a distant band can pull a mark far out, and the centre too.", "Densities of states are of both spins, and are converged to about 5%, except beside narrow peaks and in dips. Those at the Fermi level are averaged over about 0.1 eV, so beside a steep edge they take in its tail.", "The rest of the states lies in shells that aren't named, such as most elements' outer s, or in no orbital, as between the atoms. Most metals' empty p shells aren't projected on, so their neighbours' counts and shares take in part of that weight.", "The d shell of La is wide enough to take in part of the neighbours' states, so its weight in the filled states and at the Fermi level can be too high.", "The f shell of La is empty in the free atom, so its count is mixed in from other states, and its weight in the filled states and at the Fermi level depends much on the projection.", "These states are calculated without spin–orbit coupling, which would split In 5p."], "structure": {"cell": {"a": 9.748, "b": 4.313, "c": 5.02, "beta": 103.21}, "sites": [["La", "2a", 0, 0, 0], ["Ni", "4i", 0.2585, 0, 0.8759], ["In", "4i", 0.3436, 0, 0.4134]], "relaxed_in": "r²SCAN", "starting_structure": "a calculated one from the Alexandria database"}, "values": {"filled_shells": {"La 5d": {"electrons_per_atom": 2.2, "centre_eV": -2.59, "lower_mark_eV": -6.0, "upper_mark_eV": -0.4}, "La 4f": {"electrons_per_atom": 0.2, "centre_eV": -1.62, "lower_mark_eV": -3.3, "upper_mark_eV": -0.3}, "Ni 3d": {"electrons_per_atom": 8.9, "centre_eV": -1.77, "lower_mark_eV": -2.8, "upper_mark_eV": -0.8}, "In 5s": {"electrons_per_atom": 1.1, "centre_eV": -6.14, "lower_mark_eV": -8.1, "upper_mark_eV": -2.6}, "In 5p": {"electrons_per_atom": 2.2, "centre_eV": -2.82, "lower_mark_eV": -6.3, "upper_mark_eV": -0.6}}, "states_at_the_fermi_level_per_eV_per_atom": 0.56, "mean_states_per_eV_per_atom_in_ranges_from_the_fermi_level": {"−1.5 to 0 eV": 1.14, "−0.3 to 0 eV": 0.64, "0 to 0.3 eV": 0.51, "0 to 1.5 eV": 0.52}, "shares_at_the_fermi_level_percent": {"Ni 3d": 38, "In 5p": 25, "La 5d": 23, "In 5s": 3, "La 4f": 3, "the rest": 8}, "states_at_the_fermi_level_per_eV_per_atom_of_its_element": {"La 5d": 0.64, "La 4f": 0.079, "Ni 3d": 0.54, "In 5s": 0.047, "In 5p": 0.35}}, "ground_state": {"method": "r²SCAN", "program": "our DFT code", "energy_above_hull_meV_per_atom": 0, "magnetic_order": "none"}, "notes_on_the_results": {"notes": ["Within 1.5 eV of the Fermi level the density of states, per eV and atom and averaged over about 0.1 eV, is highest (1.88) at −1.20 eV. It stays above half of that from −2.93 to −0.83 eV, which reaches beyond those 1.5 eV. Within 1.5 eV of the Fermi level it is lowest (0.42) at the upper end of that range."]}, "run_times": {"this_property": ["Our DFT code, r²SCAN single point with density of states (5 atoms, 567 k-points, 4,046-point k-mesh for the density of states): 34 s on 16 vCPUs (AMD EPYC)."]}}